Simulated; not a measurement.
{"formula": "Nb5Ru6Ga", "space_group": "C2/m", "property": "Mössbauer parameters", "of": {"nucleus": "99Ru"}, "method": {"name": "r²SCAN", "program": "dft", "known_error": "In our tests its isomer shifts missed 11 measured ones by 0.06 mm/s on average, of a range of 1.9."}, "notes": ["The parameters are for atoms at rest. Velocities are for the γ ray of 89.4 keV. The coupling is eQVzz, for the excited level's tabulated quadrupole moment Q of +231 mb (Stone, IAEA, INDC(NDS)-0833, 2021). A site's number counts its element's sites in the structure's order.", "The isomer shift is against Ru metal, from the density at the nucleus by a straight line that is fitted to the measured shifts of 11 sites. Four of those are complex ions, which we calculated in salts of our own choice. We haven't compared this nucleus's calculated couplings with measured ones."], "values": {"sites": {"Ru1": {"isomer_shift_mm_per_s": -0.2, "quadrupole_coupling_mm_per_s": 0.25, "Vzz_1e21_V_per_m2": 3.23, "asymmetry": 0.75, "Vzz_axis": "at 50° to its shortest bond (to Nb)"}, "Ru2": {"isomer_shift_mm_per_s": -0.03, "quadrupole_coupling_mm_per_s": -0.17, "Vzz_1e21_V_per_m2": -2.2, "asymmetry": 0.45, "Vzz_axis": "along its bonds to Ga and Nb"}}, "mean_isomer_shift_mm_per_s": -0.09}, "structure": {"cell": {"a": 14.095, "b": 6.095, "c": 4.449, "beta": 104.96}, "sites": [["Nb", "2a", 0, 0, 0], ["Nb", "4i", 0.1731, 0, 0.6491], ["Nb", "4i", 0.3351, 0, 0.3519], ["Ru", "4h", 0, 0.2486, 0.5], ["Ru", "8j", 0.1582, 0.2505, 0.1333], ["Ga", "2b", 0, 0.5, 0]], "relaxed_in": "r²SCAN", "starting_structure": "a calculated one from the Alexandria database"}, "ground_state": {"method": "r²SCAN", "program": "dft", "energy_above_hull_meV_per_atom": 60, "magnetic_order": "none"}, "notes_on_the_results": {"notes": ["By Löwdin's projections, Ru1's d orbitals hold 7.36 electrons, and dxy + dx²−y² − (dxz + dyz)/2 − dz² is +0.02, with z along the axis of Vzz; Ru2's d orbitals hold 7.33 electrons, and dxy + dx²−y² − (dxz + dyz)/2 − dz² is −0.05, with z along the axis of Vzz. These counts move charge from anions to cations, so they compare only between sites with like neighbours, and to about 0.03 electron. A positive imbalance makes Vzz more positive, but uneven p orbitals, which aren't counted, often outweigh it."]}, "run_times": {"this_property": ["r²SCAN single point with electric field gradients, 2 runs (12 atoms): 10 s (540 k-points) and 40 s (1,125 k-points) on 16 vCPUs.", "r²SCAN single point (12 atoms, 540 k-points): 16 s on 16 vCPUs (AMD EPYC).", "Together these used 18 vCPU-minutes."]}}